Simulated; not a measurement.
{"formula": "PbFe12O19", "space_group": "P6_3/mmc", "property": "relaxed structure and ground state", "method": {"name": "PBE0", "program": "dft", "in_general": "The crystal is relaxed with density functional theory in a plane-wave PAW code, using PBE0, a hybrid functional with a quarter of exact exchange, with spin. DFT starts from a learned potential's guess (PET-MAD or PET-OMat) where that lies near the starting structure, and from the starting structure too where the guess goes far. A few collinear magnetic orders are tried wherever a moment survives, and the relaxation keeps the starting symmetry unless such an order lowers it. All this is at 0 K, for perfectly ordered crystals, without zero-point energy, spin–orbit coupling, a Hubbard U or long-range dispersion forces. Here r²SCAN relaxes each crystal first and searches its magnetic orders. PBE0 then relaxes it again on a coarser k-mesh, and its energy is corrected to the usual mesh by the change that r²SCAN shows between the two. In HSE06, where we tested it, that leaves an error of about 2 meV per atom in an insulator, and up to 20 in a metal. Where both functionals give a crystal no moments and a gap of over 0.15 eV, and r²SCAN shows that the coarser mesh displaces its structure, that is corrected in the same way.", "caveats": ["Spin–orbit coupling, which is left out, may narrow this gap. In our tests on 186 insulators with lead, pooled over methods from PBE and r²SCAN to hybrids and G₀W₀, it took 0.3 eV off the gap in the median, and up to 1.4."]}, "structure": {"cell": {"a": 5.883, "c": 23.043}, "sites": [["Pb", "2c", "1/3", "2/3", 0.25], ["Fe", "2a", 0, 0, 0], ["Fe", "2b", 0, 0, 0.25], ["Fe", "4f", "1/3", "2/3", 0.5271], ["Fe", "4f", "1/3", "2/3", 0.6908], ["Fe", "12k", 0.1688, 0.3376, 0.109], ["O", "4e", 0, 0, 0.1512], ["O", "4f", "1/3", "2/3", 0.0551], ["O", "6h", 0.8182, 0.6364, 0.25], ["O", "12k", 0.1571, 0.3142, 0.5522], ["O", "12k", 0.4968, 0.9936, 0.1504]], "relaxed_in": "PBE0", "starting_structure": "a calculated one from the Materials Project", "before_relaxation": {"space_group": "P6_3/mmc", "cell": {"a": 5.966, "c": 23.222}, "sites": [["Pb", "2c", "1/3", "2/3", 0.25], ["Fe", "2a", 0, 0, 0], ["Fe", "2b", 0, 0, 0.25], ["Fe", "4f", "1/3", "2/3", 0.5269], ["Fe", "4f", "1/3", "2/3", 0.6909], ["Fe", "12k", 0.1678, 0.3356, 0.1085], ["O", "4e", 0, 0, 0.1522], ["O", "4f", "1/3", "2/3", 0.0562], ["O", "6h", 0.8174, 0.6348, 0.25], ["O", "12k", 0.1518, 0.3036, 0.5505], ["O", "12k", 0.4976, 0.9952, 0.1498]]}}, "values": {"volume_Å3_per_atom": 10.79, "density_g_per_cm3": 5.68, "formation_energy_eV_per_atom": -1.709, "band_gap_eV": 3.58, "least_direct_gap_eV": 3.89, "magnetic_order": "ferrimagnetic", "net_spin_moment_μB_per_formula_unit": 20.0, "largest_atomic_spin_moment_μB": 4.0}, "notes_on_the_results": {"notes": ["Relaxed PbFe₁₂O₁₉: space group P6_3/mmc, 64 atoms in the primitive cell, 10.79 Å³ per atom, 5.68 g/cm³", "Neighbours: Pb has 12 O (6 at 2.84 and 6 at 2.95 Å) [PbO₁₂ anticuboctahedron]. Fe1, Fe4 and Fe5 have 6 O at 1.92 to 2.12 Å [FeO₆ octahedron, uneven bonds, angles 81 to 99°]. Fe2 has 5 O (3 at 1.85 and 2 at 2.28 Å) [distorted FeO₅ trigonal bipyramid]. Fe3 has 4 O at 1.89 Å [FeO₄ tetrahedron]. O1 has 4 Fe (3 at 1.98 and 1 at 2.28 Å). O2 and O4 have 4 Fe at 1.89 to 2.12 Å. O3 has 3 Fe (1 at 1.85 and 2 at 2.06 Å) and 2 Pb at 2.95 Å. O5 has 3 Fe (2 at 1.92 and 1 at 1.97 Å) and 1 Pb at 2.84 Å. The shortest Fe–Fe distance is 2.73 Å and Pb–Fe 3.40 Å.", "Formation energy: −1.709 eV per atom, from fcc Pb (space group Fm-3m), ferromagnetic bcc Fe (space group Im-3m) and O₂ molecules.", "Magnetism: undecided, since a doubled cell would be over our limit of 80 atoms, and so no order that alternates from cell to cell was tried. The results here are for the lowest order that was found without doubling the cell, which is ferrimagnetic, with a net moment of 20.00 μB per formula unit (μ₀M = 0.675 T). That doubt is from r²SCAN's search. Spins are parallel out to 3.04 Å, and opposed in all of the Fe1–Fe3 pairs at 3.45 Å and in all of the Fe4–Fe5 pairs at 3.49 Å. The moments within atomic spheres, whose radii are about 0.4 of each atom's shortest bond and so grow with it, are Fe1 4.00, Fe2 3.78, Fe3 −3.79, Fe4 −3.95, Fe5 3.93, O1 0.39, O2 0.09, O4 0.09, O5 0.18 μB. r²SCAN searched the magnetic orders from 86 collinear starts, and its best with opposed spins was then relaxed in PBE0, as were parallel spins. In PBE0 it lies 222 meV per Fe below them. In r²SCAN itself, the best order with opposed spins lies 350 meV per Fe below parallel spins.", "r²SCAN had relaxed the crystal to 10.70 Å³ per atom.", "Band gap (PBE0): 3.58 eV, from the top of the valence bands at Γ in the majority spin to the bottom of the conduction bands at Γ in the other. The least direct gap within one spin is 3.89 eV, at a point near k = (0.18, 0, 0). Spin–orbit coupling, which is left out, may narrow this gap. In our tests on 186 insulators with lead, pooled over methods from PBE and r²SCAN to hybrids and G₀W₀, it took 0.3 eV off the gap in the median, and up to 1.4. On this structure r²SCAN's gap is 0.98 eV, and its least direct gap within one spin is 1.40 eV. Here k is in the reciprocal axes of the conventional cell."]}, "run_times": {"this_calculation": ["The learned potential PET-OMat, first guess at the structure, which DFT may not use (64 atoms): 9 s on 4 vCPUs (Intel Xeon).", "r²SCAN single point, 90 runs (64 atoms): from 11 s (50 k-points, light settings) to 2.8 min (50 k-points, spin-polarised, light settings) on 16 vCPUs, summing to 74 min.", "r²SCAN single point, 2 runs (64 atoms, 9 k-points, spin-polarised): 48 to 49 s each on 4 vCPUs (Intel Xeon).", "r²SCAN relaxation, 5 runs (64 atoms, spin-polarised): from 41 s (98 k-points, 2 steps) to 2.4 min (50 k-points, 9 steps) on 16 vCPUs, summing to 6.3 min.", "PBE0 single point, 3 runs (64 atoms, 9 k-points, spin-polarised): 49 to 91 s each on 32 vCPUs (AMD EPYC), summing to 3.2 min.", "PBEsol+U single point, 2 runs (64 atoms, 9 k-points, spin-polarised): 20 to 22 s each on 4 vCPUs (AMD EPYC).", "PBE0 single point, 2 runs (64 atoms, 9 k-points, spin-polarised): 5.1 to 5.5 min each on 32 vCPUs (AMD EPYC).", "PBE0 relaxation, 2 runs (64 atoms, 9 k-points, spin-polarised): 2.8 min (5 steps) and 2.9 min (6 steps) on 32 vCPUs (AMD EPYC).", "r²SCAN single point with band energies, 2 runs (64 atoms, 98 k-points, spin-polarised): 60 s (bands at 13 k-points) and 5.9 min (bands at 46 k-points) on 16 vCPUs.", "PBE0 single point with band energies (64 atoms, 9 k-points, bands at 1 k-point, spin-polarised): 2.5 min on 32 vCPUs (AMD EPYC).", "Together these used 35 vCPU-hours."]}}